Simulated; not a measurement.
{"fragment": "Mo(CO)3", "formula": "MoC3O3", "face": "tetragonal MoSi₂(110)", "about": "Part of a network of reactions for the thermal atomic layer deposition of MoSi2 on itself. The slab was cut from the crystal at rev-vdW-DF2's lattice (a = 3.215, c = 7.867 Å), and is 6.8 Å thick, with its lowest 50% of atoms held and Mo and Si outermost. In rev-vdW-DF2 its surface energy is 8% above that of the lowest face that was tried, (112), at chemical potentials midway between those of the film's equilibria with its two neighbouring solids. In rev-vdW-DF2's tests of this slab with Cl, CO and an adatom, a finer k-mesh than the energies' moved an energy of adsorption by up to 0.005 eV (0.2%), a wider cell (where the site was the same) by 0.007 eV (0.3%), and more held layers by 0.04 eV (2.1%), where the percentages are of those energies' mean size. The film is taken to be this form of the crystal, though it may grow in another, or be amorphous.", "method": "Plane-wave PAW DFT. rev-vdW-DF2 made the structures and vibrations, from starts that learned potentials proposed, and r²SCAN+rVV10, optB88-vdW and RPBE are single points on those structures. optB88-vdW is close kin to rev-vdW-DF2, so their agreement shows little, and RPBE has no dispersion, so it binds large fragments too weakly. A star marks what is adsorbed. Each fragment is alone in its cell on a clean face, where a film that grows is crowded and rough. Energies are electronic, with no zero-point energy unless they say so. The slab is Mo28Si56, with its lowest 42 atoms held, in a cell of 1.25 nm² by 22.5 Å, with a dipole correction. Its k-mesh is 2×2 shifted for structures and 3×3 for energies, which are extrapolated from a Gaussian smearing of 0.2 eV. Each energy had a search for lower electronic states. rev-vdW-DF2's also tested for a magnet, and the other methods have spin only where it found one. Free molecules and solids were relaxed in rev-vdW-DF2 too, in cells and meshes of their own, and each method has one cutoff for them and the slab. Atoms count as bonded within 1.22 times the sum of their covalent radii plus 0.1 Å, and hollows of different stacking aren't told apart. Wavenumbers are with the slab held still, so by the reduced mass the stretch of a bond to one of its atoms is too low, by up to about half where that atom is much the lighter.", "search": "The learned potential PET-MAD relaxed 112 starts, which were made by docking it at random sites. It then tried 96 changes to the lowest. Another learned potential relaxed 144 more starts. DFT relaxed 5 of the proposed structures.", "known_errors": ["Against 9 binding energies of H, O and small molecules on Ru, Rh and Ir, derived from measurements, the mean absolute error was 0.33 eV (29% of the mean size) in rev-vdW-DF2, 0.49 (43%) in r²SCAN+rVV10, 0.33 (29%) in optB88-vdW and 0.29 (25%) in RPBE. In rev-vdW-DF2, all of them were too strong. RPBE's error is mostly that of NH₃ and two alkanes, which it binds too weakly or not at all. In rev-vdW-DF2, 7 differences between them of over 0.2 eV (0.61 on average) were 25% off, and 100% had the right sign. So rev-vdW-DF2 missed our pass mark (0.2 eV and 25%, with differences under 50% off and 85% right in sign). Trends between faces are barely tested. No measured case had a halogen, a precursor or a large ligand, or was on Mo or a compound.", "In all 26 whole reactions that were checked against tabulated enthalpies (of metal halides, carbonyls and RuO₄), all four methods put the way from the gaseous precursor to the film too far uphill, by a mean 1.6 to 1.9 eV a molecule (47% to 57% of the mean size). Their spread doesn't show this error, and how it's shared among the steps is unknown.", "A random 75 early fragments were searched again, about three times as hard and from another seed. In rev-vdW-DF2 that found a state over 0.1 eV lower (3% of a mean formation energy) in 6 of them, by at most 0.8 eV. The larger ones among them had had about 50 to 65 starts on PET-MAD, where later ones have 112."], "formation_energy_eV": {"reaction": "Mo(solid) + 3 CH4(g) + 3 H2O(g) → Mo(CO)3* + 9 H2(g)", "rev-vdW-DF2": 4.26, "r²SCAN+rVV10": 4.96, "optB88-vdW": 3.95, "RPBE": 5.34, "range": "1.39 eV, 30% of their mean size (1.01 eV without RPBE)", "signs": "agree"}, "in_rev-vdW-DF2": {"bonded": "Mo to 2 Mo and 2 Si; C to 1 Mo; C to 1 Si; O to 1 Mo", "bonds_to_the_slab_Å": {"Mo1–Si(s)": [2.46, 2.54], "Mo1–Mo(s)": [2.92, 3.36], "C2–Mo(s)": [1.98], "C4–Si(s)": [2.43], "O5–Mo(s)": [2.42]}, "own_bonds_Å": {"Mo1–C2": 2.17, "Mo1–O3": 2.38, "C2–O3": 1.22, "Mo1–C4": 1.91, "C4–O5": 1.21, "Mo1–C6": 2.02, "C6–O7": 1.16}, "bader_charge_e": -0.82, "bader_charges_e": {"Mo1": 0.92, "C2": 0.36, "O3": -1.1, "C4": 0.53, "O5": -1.16, "C6": 0.75, "O7": -1.12}, "work_function_eV": {"clean": 4.45, "with_it": 5.15}, "d_band_centre_of_the_bonded_atoms_when_clean_eV": -0.11, "largest_move_of_a_slab_atom_Å": 0.15, "wavenumbers_cm-1": "42 50 71 96 117 130 178 188 213 378 390 407 420 434 451 490 556 578 1618 1630 1938", "poses_and_their_eV_above_it_on_the_structures_mesh": [["Mo to 2 Mo and 2 Si; C to 1 Mo; C to 1 Si; O to 1 Mo", 0.0], ["Mo to 2 Mo and 2 Si; C to 1 Mo", 0.05], ["Mo to 2 Mo and 2 Si; O to 1 Mo (×2); C to 1 Mo (×2)", 0.05], ["Mo to 2 Mo and 2 Si; C to 1 Si; O to 1 Mo; C to 1 Mo", 0.18]], "structure_Å": "Mo1 0.00 0.00 2.10; C2 -0.61 -2.07 2.01; O3 -0.69 -1.98 3.22; C4 1.89 0.13 2.29; O5 3.09 -0.01 2.22; C6 -0.30 1.61 3.28; O7 -0.49 2.56 3.92; Si(s) 1.21 0.06 -0.04; Si(s) -1.38 0.63 0.06; Mo(s) -0.54 -1.99 0.03; Mo(s) 0.36 2.54 -0.07; Mo(s) 3.76 -0.44 -0.07"}, "run_times": ["a search for a fragment's poses with the learned potential PET-MAD (91 atoms): 659 s on 16 vCPUs (Intel Xeon).", "relaxations with a learned potential, and not DFT (91 atoms): 34 s on one shared H100.", "rev-vdW-DF2 relaxation of a slab, 6 runs (84 to 91 atoms): 23 to 273 s each on 16 vCPUs (AMD EPYC, Intel Xeon).", "rev-vdW-DF2 single point on a slab, with a search for lower electronic states, 4 runs (84 to 91 atoms): 35 to 854 s each on 16 vCPUs (AMD EPYC, Intel Xeon).", "r²SCAN+rVV10 single point on a slab, with a search for lower electronic states, 2 runs (84 to 91 atoms): 173 to 251 s each on 16 vCPUs (Intel Xeon).", "optB88-vdW single point on a slab, with a search for lower electronic states, 2 runs (84 to 91 atoms): 63 to 86 s each on 16 vCPUs (Intel Xeon).", "RPBE single point on a slab, with a search for lower electronic states, 2 runs (84 to 91 atoms): 32 to 101 s each on 16 vCPUs (AMD EPYC, Intel Xeon).", "rev-vdW-DF2 force constants of an adsorbate by finite differences in the DFT code, 2 runs (91 atoms): 459 to 599 s each on 16 vCPUs (Intel Xeon)."]}